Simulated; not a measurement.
{"formula": "TlMo6O17", "space_group": "P-3m1", "property": "Bader charges", "method": {"name": "r²SCAN+U (U = 2.7 eV on Mo), with Bader's analysis of the density", "program": "our DFT code", "known_error": "In our tests on over 100 crystals, our DFT code's and VASP's mean charges of an element differed by 0.01 e in the median, and by about 0.3 e at most, in perchlorates, where our DFT code's match a calculation with all the electrons."}, "notes": ["Sites are numbered by element in the order of the structure's list, and are given only where an element's atoms differ by 0.05 e or more.", "A Bader charge is not an oxidation state: in a salt it's usually smaller, and in an alloy it also counts how the atoms share the space.", "Our own script averages the atoms' charges, and gives any maximum of the density on a bond between two like atoms of a non-metal or metalloid to those atoms.", "Electrons between the atoms, as in an electride, count as an atom's unless the density has a maximum there.", "The values leave out spin–orbit coupling.", "The remaining notes are on the crystal's structure and ground state.", "r²SCAN+U can choose the wrong magnetic order, or give one to a crystal that really has none.", "A U can give moments to a compound with one d electron that really has none, as it does the metal SrVO₃, and VO₂, whose ions really pair."], "caution": "The crystal's structure or ground state is in some doubt; see the notes after the results.", "values": {"mean_charges_e": {"Tl": 0.87, "Mo": 2.76, "O": -1.03}, "charges_of_unlike_sites_e": {"Mo1": 2.86, "Mo2": 2.77, "Mo3": 2.65, "O1": -0.96, "O2": -1.0, "O3": -1.08, "O4": -1.0}, "mean_basin_volumes_Å3": {"Tl": 27.6, "Mo": 10.1, "O": 16.0}}, "structure": {"cell": {"a": 5.559, "c": 14.046}, "sites": [["Tl", "1a", 0, 0, 0], ["Mo", "2c", 0, 0, 0.2861], ["Mo", "2d", "1/3", "2/3", 0.1409], ["Mo", "2d", "1/3", "2/3", 0.5687], ["O", "2d", "1/3", "2/3", 0.018], ["O", "3f", 0.5, 0, 0.5], ["O", "6i", 0.1588, 0.8412, 0.1817], ["O", "6i", 0.1631, 0.8369, 0.6551]], "relaxed_in": "r²SCAN+U (U = 2.7 eV on Mo)", "starting_structure": "a calculated one from the Materials Project"}, "ground_state": {"method": "r²SCAN+U", "program": "our DFT code", "energy_above_hull_meV_per_atom": 13, "magnetic_order": "antiferromagnetic"}, "notes_on_the_results": {"notes": ["The basins leave out 4% of the cell, where the density is under 0.001 electrons per bohr³.", "The remaining notes are on the crystal's structure and ground state.", "In its magnetic order, a distortion shifts atoms by up to 0.01 Å, which is averaged out in the structure that is given.", "The ground state's Fermi level lies about 0.9 eV above a gap of about 1.3 eV, with 6 electrons between them for every 48 atoms.", "The crystal comes out as a metal with its U, which suits insulators: a U favours moments, and an order of charges or orbitals that would open a gap can be missed."]}, "run_times": {"this_property": ["Our DFT code, r²SCAN+U single point with Bader charges (48 atoms, 126 k-points, spin-polarised): 4.8 min on 16 vCPUs (AMD EPYC)."]}}